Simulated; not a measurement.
{"formula": "Gd3AlO", "space_group": "Pm-3m", "property": "electric field gradients and quadrupole couplings", "method": {"name": "r²SCAN", "program": "dft", "known_error": "In our tests on 74 crystals, none a known magnet or with a U, 83 quadrupole couplings lay typically 10% from the measured ones, but small ones can be far off, and in four salts with nearly degenerate d orbitals Fe's Mössbauer splittings were mostly 1.6 to 3 times too large."}, "notes": ["The gradients are for atoms at rest. Vzz is the tensor's principal value of largest size. A coupling is the size of eQVzz/h, for the isotope's tabulated quadrupole moment Q (Stone, IAEA, INDC(NDS)-0833, 2021).", "Spin–orbit coupling is left out, which can move the gradients at and beside Gd. In our tests it moved some heavy elements' by next to nothing, and Bi's in Bi₂Se₃ by over half.", "The gradient at Gd is less sure than the known error says: in our tests on three metals, Gd's was 0.4 to 1.6 times the measured one.", "The gradients are those of the magnetic state, whose order, uneven filling of the orbitals or slight distortion can give a site a gradient or an asymmetry that the structure's symmetry forbids. Where it makes a site's atoms differ, the largest is given. An NQR line leaves out the hyperfine field of that order, which would split it.", "The remaining notes are on the crystal's structure and ground state.", "r²SCAN can choose the wrong magnetic order in a metal."], "caution": "Some of these results are doubtful; see the notes after them.", "values": {"sites": {"Gd": {"Vzz_1e21_V_per_m2": -10.7, "asymmetry": 0.14, "Vzz_axis": "along ⟨100⟩ (towards a neighbouring O)", "isotope": "155Gd", "quadrupole_coupling_size_MHz": 329, "highest_NQR_line_MHz": 165}, "Al": {"Vzz_1e21_V_per_m2": 0.14, "asymmetry": 0.0, "isotope": "27Al", "quadrupole_coupling_size_MHz": 0.496, "highest_NQR_line_MHz": 0.149}, "O": {"Vzz_1e21_V_per_m2": -0.08, "asymmetry": 0.0, "isotope": "17O", "quadrupole_coupling_size_MHz": 0.052, "highest_NQR_line_MHz": 0.016}}}, "structure": {"cell": {"a": 4.781}, "sites": [["Gd", "3c", 0, 0.5, 0.5], ["Al", "1a", 0, 0, 0], ["O", "1b", 0.5, 0.5, 0.5]], "relaxed_in": "r²SCAN", "starting_structure": "a calculated one, made by putting other elements into a structure from the Materials Project or the Crystallography Open Database and relaxing it with the learned potential PET-OMat"}, "ground_state": {"method": "r²SCAN", "program": "dft", "energy_above_hull_meV_per_atom": 20, "magnetic_order": "antiferromagnetic"}, "notes_on_the_results": {"notes": ["Among the atoms of Gd, Vzz lies along 3 different directions.", "At Al and O, a coarser mesh of k-points may change the gradient by up to a quarter, or by 0.04 × 10²¹ V/m² where it is small.", "The remaining notes are on the crystal's structure and ground state.", "In its magnetic order, a distortion strains the crystal by up to 0.9%, which is averaged out in the structure that is given."]}, "run_times": {"this_property": ["r²SCAN single point with electric field gradients, 2 runs (10 atoms, spin-polarised): 44 s (12×12×12 k-mesh) and 44 s (1,024 k-points) on 16 vCPUs (AMD EPYC)."]}}